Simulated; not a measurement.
{"formula": "Sr3Ni3Cu", "space_group": "Cmcm", "property": "orbital make-up of the electronic states", "method": {"name": "r²SCAN, with Löwdin's projections of the states", "program": "our DFT code", "known_error": "In our tests on 61 crystals, our DFT code and VASP agreed within 0.05 eV on a centre and 1 point on a share nine times in ten, but another choice of orbitals often changes a share by 10 to 60% of itself, and typically moves a centre by 0.1 eV, or by 0.3 for an early metal's d and 0.7 for a metal's p."}, "notes": ["Our DFT code projects the states on free atoms' orbitals, made orthogonal by Löwdin's method, and our own script averages over energy, so counts and shares are approximate.", "A shell's centre is the mean energy of the middle 80% of its filled states, over all its element's atoms, and its marks are the means around their 10% and 90% points. Its count includes its share of the bonds, so a formally empty shell has one too.", "Energies are from the Fermi level, and states are counted down to −12 eV. A shell may have gaps between its marks, so its centre is a mean and needn't be a level. Weight in a distant band can pull a mark far out, and the centre too.", "Densities of states are of both spins, and are converged to about 5%, except beside narrow peaks and in dips. Those at the Fermi level are averaged over about 0.1 eV, so beside a steep edge they take in its tail.", "The rest of the states lies in shells that aren't named, such as most elements' outer s, or in no orbital, as between the atoms. Most metals' empty p shells aren't projected on, so their neighbours' counts and shares take in part of that weight.", "The empty d shell of Sr is projected on for the shares, and not for the counts.", "The d shell of Sr is wide enough to take in part of the neighbours' states, so its weight at the Fermi level can be too high."], "values": {"filled_shells": {"Ni 3d": {"electrons_per_atom": 9.1, "centre_eV": -1.38, "lower_mark_eV": -2.3, "upper_mark_eV": -0.6}, "Cu 3d": {"electrons_per_atom": 9.8, "centre_eV": -2.78, "lower_mark_eV": -3.2, "upper_mark_eV": -1.7}}, "states_at_the_fermi_level_per_eV_per_atom": 0.64, "mean_states_per_eV_per_atom_in_ranges_from_the_fermi_level": {"−1.5 to 0 eV": 1.86, "−0.3 to 0 eV": 0.8, "0 to 0.3 eV": 0.54, "0 to 1.5 eV": 0.59}, "shares_at_the_fermi_level_percent": {"Ni 3d": 49, "Sr 4d": 27, "Cu 3d": 3, "the rest": 21}, "states_at_the_fermi_level_per_eV_per_atom_of_its_element": {"Sr 4d": 0.4, "Ni 3d": 0.73, "Cu 3d": 0.13}}, "structure": {"cell": {"a": 4.377, "b": 10.71, "c": 13.099}, "sites": [["Sr", "4c", 0, 0.0205, 0.25], ["Sr", "8f", 0, 0.2673, 0.6035], ["Ni", "4c", 0, 0.3439, 0.25], ["Ni", "8f", 0, 0.4432, 0.0811], ["Cu", "4a", 0, 0, 0]], "relaxed_in": "r²SCAN", "starting_structure": "a calculated one from the Alexandria database"}, "ground_state": {"method": "r²SCAN", "program": "our DFT code", "energy_above_hull_meV_per_atom": 106, "magnetic_order": "none"}, "notes_on_the_results": {"notes": ["Within 1.5 eV of the Fermi level the density of states, per eV and atom and averaged over about 0.1 eV, is highest (3.16) at −1.05 eV. It stays above half of that from −2.12 to −0.83 eV, which reaches beyond those 1.5 eV. Within 1.5 eV of the Fermi level it is lowest (0.45) at +0.50 eV."]}, "run_times": {"this_property": ["Our DFT code, r²SCAN single point with density of states, 2 runs (14 atoms, 243 k-points, 1,280-point k-mesh for the density of states): 1.8 to 2.4 min each on 16 vCPUs (Intel Xeon).", "Of these, the runs added for the analysis of the shells (methods run: r²SCAN) used 29 vCPU-minutes.", "Of these, the runs added for the analysis of the Fermi level (methods run: r²SCAN) used 39 vCPU-minutes.", "A calculation may also rest on runs that weren't added for it."]}}